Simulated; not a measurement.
{"formula": "ZrO2", "space_group": "P2_1/c", "property": "point defect", "of": {"defect": "Co on Zr's site"}, "method": {"name": "HSE06 supercell at one k-point, with the atoms relaxed from where r²SCAN left them after a search in PBEsol, and corrected for its size, with r²SCAN's changes of energy in a larger supercell of 144 atoms", "program": "VASP 6.6.1, with our DFT code for the band gap and the permittivities, and pydefect 0.10.1 for the correction", "known_error": "Twelve levels of V to Ni in five semiconductors, none an oxide or halide, lay 0.2 eV too near the valence band on average and up to 0.75; those tests had no larger supercell and no relaxation in the hybrid."}, "notes": ["Charges from +3 to −3 were calculated, in a supercell of 72 atoms whose images lie 9.6 Å apart. There, at one mean-value k-point, away from Γ, VASP relaxed 83 defect structures with PBEsol, and then, with r²SCAN, the best at each charge that the defect held. A relaxation stops, often at its first step in the second functional, once it is predicted to gain under 4 meV more in the first or 8 meV in the second, and that gain is counted. One that runs out of steps may have up to 50 meV left. The size correction (after Kumagai and Oba) uses a static permittivity of 17 to 23 by axis.", "The remaining notes are on the crystal's structure and ground state.", "The gap in r²SCAN is typically 20 to 30% too narrow, by our tests."], "caution": "Some of these results are doubtful; see the notes after them.", "structure": {"cell": {"a": 5.154, "b": 5.225, "c": 5.332, "beta": 99.41}, "sites": [["Zr", "4e", 0.2239, 0.0422, 0.2903], ["O", "4e", 0.0503, 0.7427, 0.5222], ["O", "4e", 0.4313, 0.1674, 0.6551]], "relaxed_in": "r²SCAN", "starting_structure": "a measured one from the Crystallography Open Database"}, "values": {"stable_charges": null, "transition_levels": null}, "ground_state": {"method": "r²SCAN", "program": "our DFT code", "energy_above_hull_meV_per_atom": 0, "magnetic_order": "none"}, "notes_on_the_results": {"notes": ["VASP then relaxed the perfect cell and seven of the defect's structures in HSE06, on the same lattice. The perfect cell's atoms moved by up to 0.01 Å, which gained 0.03 eV, and the defect's structures were given the same moves beforehand. The valence-band top is the perfect cell's highest level, moved by r²SCAN's step from its k-point to the true top. The gap of 5.26 eV is HSE06's by our DFT code on r²SCAN's structure, plus the 0.05 eV by which relaxing widened it at the cell's k-point.", "With r²SCAN, VASP also relaxed the states that are stable or nearly so in a larger supercell, of 144 atoms whose images lie 12.5 Å apart, and corrected them likewise. That changed their energies by +0.26 eV at +3, +0.09 eV at +2, 0.00 eV at +1, 0.00 eV at 0, +0.02 eV at −1, +0.06 eV at −2 and +0.11 eV at −3. HSE06 wasn't run in that cell, and its energies at those charges are given the same changes. A still larger cell might move a level by up to as much again, either way.", "Its levels in HSE06 aren't settled, since not every run finished soundly.", "Counting from the valence-band top, the study from r²SCAN's energies, in HSE06's gap of 5.21 eV on r²SCAN's structure, has (+3/+2) at 0.30 eV; (+2/+1) at 0.88 eV; (+1/0) at 0.95 eV; (0/−1) at 1.42 eV; (−1/−2) at 2.40 eV; (−2/−3) at 5.13 eV.", "These further numbers aren't settled. By HSE06's own states, at +3, +2, 0, −1, −2 and −3, (+2/−1) lies 0.93 eV above the valence-band top, and (−1/−2) lies 1.97 eV above the valence-band top."]}, "run_times": {"this_property": ["Our DFT code, r²SCAN single point (12 atoms, 72 k-points): 8 s on 4 vCPUs (AMD EPYC).", "Our DFT code, HSE06 single point with band energies (12 atoms, 40 k-points, bands at 5 k-points): 29 s on 16 vCPUs (AMD EPYC).", "Our DFT code, r²SCAN single point with band energies (12 atoms, 126 k-points, bands at 4 k-points): 7 s on 4 vCPUs (AMD EPYC).", "Our DFT code, r²SCAN DFPT Γ-point phonons, permittivity and Born charges with their ground state (12 atoms, 72 k-points, further k-points of its own for the field's response): 28 s on 16 vCPUs (Intel Xeon).", "pydefect, finite-size charge corrections, 98 runs: 1 to 4 s each on 4 vCPUs, summing to 4.0 min.", "Its runs, timed or not, include those on the perfect crystal, and the semilocal search for the defect's structures."]}}